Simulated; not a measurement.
{"formula": "LuAgSi", "space_group": "P-62m", "property": "optical response and colour of a metal", "method": {"name": "r²SCAN", "program": "dft", "known_error": "In our tests on 21 metals, its reflectance near 633 nm missed the measured one by 4 percentage points in the median, but by 19 to 28 in copper, TiN and AuAl₂, and in an earlier test by 38 in VN."}, "notes": ["The spectrum is that of independent particles, without local fields or spin–orbit coupling. The free electrons' damping isn't calculated, but taken as 0.1 eV. The transitions between bands are smeared by 0.1 eV, and their lifetimes, which would smooth peaks and dips, are left out.", "A reflectance is a flat surface's at normal incidence, and the colour is that of its mirror reflection in daylight. They and ε are means over polarisations. The film is free-standing and has that mean ε, and the sunlight is AM1.5G. The sphere is far smaller than the wavelength, and a value for a range is a mean over photon energy. The dip is the lowest clear local minimum from 390 to 750 nm, and its place is only rough.", "r²SCAN puts the filled d bands of Ag too high, so any transitions from them begin too low, in a true metal by some tenths of an eV.", "The lowest plasmon is taken as the first energy at which ε₁ rises through zero with an ε₂ under 2, or under 5 if that zero is sharp. The strongest peak of energy loss can lie far higher. Over 8 eV ε₁ often grazes zero, so the plasmon can be many eV wide, and another zero could have counted. Its energy hasn't been tested against measurement."], "caution": "The crystal's structure or ground state is in some doubt; see the notes after the results.", "values": {"unscreened_plasma_energy_of_free_electrons_eV": 1.57, "least_unscreened_plasma_energy_over_polarisations_eV": 1.24, "polarisation_of_plasmon_and_onset": "along c", "lowest_plasmon_eV": 15.54, "interband_onset_eV": null, "reflectance_percent": {"450 nm": 46, "550 nm": 46, "633 nm": 47, "650 nm": 48}, "permittivity_at_633_nm": {"ε1": 7.9, "ε2": 18}, "dip_in_reflectance": {"wavelength_nm": 570, "reflectance_percent": 46}, "interband_ε2": {"0.5 eV": 23, "0.75 eV": 15, "1 eV": 18, "1.25 eV": 26, "1.5 eV": 24, "2 eV": 18, "3 eV": 19, "5 eV": 7.6}, "colour_CIELAB": {"L*": 74, "a*": 0, "b*": -1, "C*": 1}, "sunlight_absorbed_by_an_opaque_piece_percent": 50, "daylight_through_a_10_nm_film_percent": 25, "width_of_hyperbolic_range_eV": 0.0, "absorption_of_a_small_sphere_in_water_um2_per_um3": {"400 to 700 nm": 11, "700 to 1350 nm": 3.9}, "mean_interband_ε2_from_800_to_2500_nm": 21}, "structure": {"cell": {"a": 6.908, "c": 4.108}, "sites": [["Lu", "3f", 0.4188, 0, 0], ["Ag", "3g", 0.7488, 0, 0.5], ["Si", "1a", 0, 0, 0], ["Si", "2d", "1/3", "2/3", 0.5]], "relaxed_in": "r²SCAN", "starting_structure": "a calculated one from the Materials Project"}, "ground_state": {"method": "r²SCAN", "program": "dft", "energy_above_hull_meV_per_atom": 0, "magnetic_order": "none"}, "notes_on_the_results": {"notes": ["The free electrons' plasma energy is 1.57 eV (1.2 across c and 2.1 along c). The plasmon is given for light polarised along c, where the crystal conducts best. That polarisation's ε₁ first rises through zero at 0.32 eV, but with an ε₂ of 57 that is too damped to count as a plasmon. The lowest zero that is sharp, or has little loss, is the plasmon at 15.54 eV.", "Up to 8 eV, the mean ε₂ of the transitions between bands has local peaks of 26 at 1.3 eV and 20 at 3.1 eV. For light polarised along c, the ε₂ of the transitions between bands is already over 1 at 0.3 eV, the lowest energy that is looked at, so no onset is given. A clear window, in which it stays under 1 just above the plasmon, is looked for only where the plasmon lies under 5 eV.", "The absorption of a small sphere of it in water has no strong, clear peak between 0.5 and 5 eV, but rises to 65 μm² per μm³ by 5 eV. The sphere's plasmon needs ε₁ near −3.5 and a small ε₂.", "From 3.16 eV to 4.22 eV, ε₁ is negative for one polarisation and positive for another, and that is the widest of several such stretches. But to count as hyperbolic it has to be larger in size than ε₂ in both, and no such range is 0.05 eV wide. Within that stretch it comes nearest at 3.83 eV, where ε is −2.8 + 10i across c and 3.0 + 11i along c.", "The remaining notes are on the crystal's structure and ground state.", "Learned potentials relaxed some other structures of this formula and put them higher, and DFT didn't calculate them, so one may still be lower."]}, "run_times": {"this_property": ["r²SCAN single point with independent-particle optics (9 atoms, 539 k-points, 65 empty bands): 49 min on 4 vCPUs (AMD EPYC)."]}}